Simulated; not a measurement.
{"property": "capture of carriers at a defect's level", "host": "α-Al₂O₃", "formula": "Al2O3", "space_group": "R-3c", "defect": "Cl on a site of O next to Cl on a site of O", "symbol": "Cl_O–Cl_O", "level": "(+2/+1)", "series": ["Capture at the levels of Cl_O–Cl_O in α-Al₂O₃", "Capture at the (+2/+1) level of Cl_O in α-Al₂O₃, alone and with a neighbouring defect"], "method": "Every value is calculated by DFT, and not measured, in our plane-wave PAW DFT code. Each is under its method's name: the screened hybrid HSE06; DD-r²SCAN, which is r²SCAN with a share of 1/ε∞ = 0.322 of unscreened exact exchange; the middle-range hybrid HISS; or plain r²SCAN, whose gap is too narrow. The cell has 190 sites, on r²SCAN's lattice, with one mean-value k-point and smooth cutoffs centred on 510 eV (HSE06 and HISS) and 540 eV (DD-r²SCAN and r²SCAN). Each charge's start came from a search of many sites, shapes and spins in r²SCAN and HSE06, on an earlier build. HSE06 relaxed those starts. To find two states that a downhill path joins, one charge's structure is then given the other charge and relaxed. Each method relaxed both states at those spins, and followed each along the line through the minima, with closed shells kept unpolarised. Lower electronic states were searched for at both minima's structures, and not at the other points. The points take a looser SCF tolerance than the default, which moved a test's energy by under 0.2 meV. Where the carrier leaves its orbital on the defect, the difference of the two curves is extended as a straight line. Levels have Kumagai and Oba's correction (Phys. Rev. B 89, 195205), and count from that method's own band edges. The ions beyond the cell are added, as a second vibration that a point charge displaces, to the relaxation energies, Huang–Rhys factors, light, barriers and cross-sections. Cross-sections follow Alkauskas, Yan and Van de Walle (Phys. Rev. B 90, 075202), on each method's anharmonic curves. All take HSE06's electron–phonon coupling with the bands within 26 meV of the edge, uncorrected for the cell's charge, and a point charge's Sommerfeld factor at HSE06's harmonic mean mass. That analysis is by our own code. There is no spin–orbit coupling, dispersion term, vibrational entropy or narrowing of the gap by vibrations.", "lab_check": {"result": "This kind missed most of the marks that were set before it was compared with measurements. Only its levels passed. The figures are HSE06's, mostly for Si, Ge and GaN, and no gate oxide or silicon nitride was checked.", "levels": "Passed in HSE06 and DD-r²SCAN, and missed in the other two. 55 of 57 were found, and missed by 0.13 eV on average (10% of the gap), and by up to 0.67. DD-r²SCAN's missed by 0.13, HISS's by 0.18 and r²SCAN's by 0.28. Differences within a host missed by 0.14 eV, which is 90% of their mean size, though those over 0.2 eV had the right sign in 93% of pairs. The only three in oxides (Ga₂O₃ and ZnO) were all about 0.4 eV too shallow (34 to 71% of their depth). HSE06's gaps of GaN and AlN are 8% too narrow, and the other hybrids' 5 to 16% too wide. Oxides' gaps may be further off.", "relaxation_energies": "Missed. 20 were too large by 0.17 eV on average (53% of the measured mean), as an offset and not a factor, and the other hybrids' were larger still. In GaN about 0.07 eV of that comes from how the measured ones are defined. Changes within a host were good to 28%, and those over 0.1 eV had the right sign in 96% of pairs. Ten phonon energies were 37% too low, largely as they leave out the ions beyond the cell.", "light": "Missed. All 16 energies were too low, by 0.45 eV on average (17%; DD-r²SCAN's missed by 12% and HISS's by 11%) and by up to 1.3 in ZnO, though changes over 0.2 eV within a host all had the right sign. Ten widths in GaN were within 11% on average, but their order was unreliable.", "cross_sections": "Missed badly. 30 of 44 got a value. The 16 that release under three times their relaxation energy were off by a median factor of 10, and by up to 10⁵. The other 14 were off by a median factor of about 6,000, and by up to 10¹⁰ or more, nearly all too low, as were all 7 at attractive centres.", "barriers": "Missed. The cross-sections' own had a value for only 11, which missed by 0.02 eV on average, or as much as their size. Of the 16 classical barriers on the curves, 8 were under 0.1 eV, and the rest were 0.12 to 2.3 eV. So a high barrier or a small cross-section here doesn't show that the real capture is slow."}, "known_error": "A random sample, of 69 levels of 25 defects, was repeated in HSE06 in a cell about twice as large, at one k-point. In gaps over 2 eV the levels moved by 0.3% of the gap on average, the relaxation energies by 1.5% of their mean and the barriers by 5% of theirs. In narrower gaps those were 1.3%, 7% and 27%, the last mostly in a few cases. Cross-sections typically moved under twofold, but at worst by over 10⁵ (in Ge). By the later, fuller set of those repeats, about one in nine distances between the minima, and one in seven Huang–Rhys factors, moved by 10% or more. Searching 26 crossings in all coordinates changed their barriers by about 20% of their mean, and lowered 5 by over 0.1 eV. In a small cell, VASP's HSE06 repeated 172 sums of the two relaxation energies to 0.3% of their mean in the wider gaps, and to 0.5% in the narrower. In one more it ended in another electronic state, and was 55% higher. A barrier that rests on an extended curve is rough. Searching 61 defects again, with three times the random moves, found a lower state at 7 of their 183 stable charges (4%).", "definitions": "Q is the mass-weighted distance along the straight line from the higher charge's minimum (x = 0) to the lower's (x = 1). A charge's relaxation energy is its energy at the other's structure above its own minimum. Its phonon energy is from the cell's curvature along Q about that minimum, and its Huang–Rhys factor counts the phonons in its relaxation. A barrier on the curves is the least classical energy at which the two states meet, with the carrier at its band's edge. Tunnelling or a crossing off the line can make a real activation energy far lower, and a repulsive centre's field adds to it. Marcus's is (released − λ)²/4λ, for the mean relaxation energy λ, where the two are within twofold. A capture is inverted if it releases more than the final charge's relaxation energy. Light's energies are vertical ones, between the level and that band's edge. They're given where they lie in the gap and both charges keep the carrier on the defect, and don't show that it glows. A width is at half height, for a Gaussian. It takes one vibration along the line for all those in the cell, and so is narrower than they would give wherever soft and stiff ones both take part. A cross-section is for direct capture by many phonons alone, into one final structure, and is the coefficient over √(3kT/m), with the density-of-states mass. It leaves out capture through excited or hydrogen-like states, other vibrations, Auger capture and light, so a real one can be far larger. The carrier is taken to be in its band, though many oxides trap holes by themselves. A host's atom between the sites, with an empty site beside it, has sometimes just swung aside by about 1 Å, with its bonds whole. A small v is a vacancy.", "notes_with_values_in_HSE06_unless_they_name_another_method": ["Some of these results are doubtful; see the notes after them."], "band_gap_eV": {"HSE06": 8.11, "DD-r²SCAN": 10.15, "HISS": 9.45, "r²SCAN": 7.15}, "level_above_valence_band_eV": {"HSE06": 7.24, "DD-r²SCAN": 8.38, "HISS": 8.03, "r²SCAN": 6.39}, "distance_between_the_minima_u½Å": {"HSE06": 3.41, "DD-r²SCAN": 3.45, "HISS": 3.45, "r²SCAN": 3.41}, "longest_move_of_an_atom_Å": {"HSE06": 0.35, "DD-r²SCAN": 0.33, "HISS": 0.34, "r²SCAN": 0.34}, "part_of_each_relaxation_energy_from_ions_beyond_the_cell_eV": 0.39, "states": [{"charge": 2, "net_spin_μB": 0, "structure_in_HSE06": "One Al lies between the sites, with 6 O at 1.80 to 2.12 Å. One Cl lies on a 4-fold site of O, with 3 Al at 2.11 to 2.29 Å, 1 Cl at 2.65 Å and 4 O at 2.67 to 2.72 Å. One Cl lies on a 4-fold site of O, with 3 Al at 2.12 to 2.27 Å, 4 O at 2.64 to 2.74 Å and 1 Cl at 2.65 Å. A 6-fold site of Al is empty, 1.50 Å from the Al, 1.92 Å from the Cl and 1.96 Å from the Cl.", "relaxation_energy_eV": {"HSE06": 2.59, "DD-r²SCAN": 2.82, "HISS": 2.82, "r²SCAN": 2.57}, "phonon_energy_meV": {"HSE06": 47, "DD-r²SCAN": 49, "HISS": 49, "r²SCAN": 47}, "Huang_Rhys_factor": {"HSE06": 50.0, "DD-r²SCAN": 53.0, "HISS": 53.0, "r²SCAN": 50.0}}, {"charge": 1, "net_spin_μB": 1, "structure_in_HSE06": "One Al lies between the sites, with 3 O at 1.78 to 1.80 Å. One Cl lies on a 4-fold site of O, with 3 Al at 2.13 to 2.31 Å, 1 Cl at 2.66 Å and 4 O at 2.67 to 2.72 Å. One Cl lies on a 4-fold site of O, with 3 Al at 2.13 to 2.28 Å, 4 O at 2.64 to 2.75 Å and 1 Cl at 2.66 Å. A 6-fold site of Al is empty, 1.15 Å from the Al, 1.93 Å from the Cl and 1.97 Å from the Cl.", "relaxation_is_a_rough_one_from_an_extended_curve_in": "HSE06, DD-r²SCAN, HISS and r²SCAN", "relaxation_energy_eV": {"HSE06": 2.41, "DD-r²SCAN": 3.17, "HISS": 3.21, "r²SCAN": 2.61}, "phonon_energy_meV": {"HSE06": 46, "DD-r²SCAN": 49, "HISS": 49, "r²SCAN": 46}, "Huang_Rhys_factor": {"HSE06": 47.0, "DD-r²SCAN": 60.0, "HISS": 61.0, "r²SCAN": 52.0}}], "electron_capture": {"reaction": "Cl_O–Cl_O(+2) + e⁻ → Cl_O–Cl_O(+1)", "centre": "attractive", "energy_released_eV": {"HSE06": 0.88, "DD-r²SCAN": 1.77, "HISS": 1.42, "r²SCAN": 0.76}, "barrier_rests_on_an_extended_curve_in": "HSE06, DD-r²SCAN, HISS and r²SCAN", "Marcus's_barrier_eV": {"HSE06": 0.26, "DD-r²SCAN": 0.13, "HISS": 0.21, "r²SCAN": 0.32}, "absorbed_light_that_frees_the_carrier_eV": {"HSE06": 3.47, "DD-r²SCAN": 4.58, "HISS": 4.24, "r²SCAN": 3.34}, "doubts_on_the_cross_section": "An attractive centre often captures much faster through its hydrogen-like states.", "direct_multiphonon_cross_section_at_300_K_cm²": {"HSE06": 2.7e-16, "DD-r²SCAN": 2.2e-14, "HISS": 5.5e-16, "r²SCAN": 1.7e-17}, "its_range_among_the_hybrids_in_decades": 1.9, "in_HSE06": {"coupling_eV_per_u½Å": 0.21, "coupling_taken_at": "Cl_O–Cl_O(+1)", "Sommerfeld_factor_at_300_K": 20.0, "coefficient_at_300_K_cm³_per_s": 5e-09, "cross_section_cm²": {"150 K": 6.1e-18, "450 K": 2.3e-15}, "its_activation_energy_near_300_K_eV": 0.15}}, "hole_capture": {"reaction": "Cl_O–Cl_O(+1) + h⁺ → Cl_O–Cl_O(+2)", "centre": "repulsive", "energy_released_eV": {"HSE06": 7.24, "DD-r²SCAN": 8.38, "HISS": 8.03, "r²SCAN": 6.39}, "barrier_on_the_curves_eV": {"HSE06": "over 2.5", "DD-r²SCAN": "over 2.5", "HISS": "over 2.5", "r²SCAN": "over 2.5"}, "Marcus's_barrier_eV": {"HSE06": 2.24, "DD-r²SCAN": 2.43, "HISS": 2.08, "r²SCAN": 1.39}, "emitted_light_eV": {"HSE06": 4.64, "DD-r²SCAN": 5.57, "HISS": 5.21, "r²SCAN": 3.82}, "its_width_at_0_K_eV": {"HSE06": 0.77, "DD-r²SCAN": 0.8, "HISS": 0.8, "r²SCAN": 0.76}, "direct_multiphonon_cross_section_at_300_K_cm²": {"HSE06": "under 1e-24", "DD-r²SCAN": "under 1e-24", "HISS": "under 1e-24", "r²SCAN": "under 1e-24"}, "in_HSE06": {"coupling_eV_per_u½Å": 0.025, "coupling_taken_at": "Cl_O–Cl_O(+1)", "Sommerfeld_factor_at_300_K": 0.0013}}, "agreement_between_methods": {"the_level_lies": {"in the gap's upper half": "HSE06, DD-r²SCAN, HISS and r²SCAN"}, "the_lower_barrier_on_the_curves_is": {"the electron's": "HSE06, DD-r²SCAN, HISS and r²SCAN"}, "the_electron's_capture_is": {"not inverted": "HSE06, DD-r²SCAN, HISS and r²SCAN"}, "the_hole's_capture_is": {"inverted": "HSE06, DD-r²SCAN, HISS and r²SCAN"}, "range_of_λ_among_the_hybrids_as_percent_of_its_mean": 18}, "atoms_in_HSE06": {"orbital_that_takes_the_carrier": "By Löwdin's projections at x = 0.5 and one k-point, which can make like atoms differ, it has 32% on Al1 (mostly s), 8% on Al6 (mostly p), 7% on O4 (mostly p), 6% on O5 (mostly p) and 6% on O6 (mostly p), and 12% on the half of the atoms that is furthest from the defect.", "bonds_and_near_distances_that_change_most_Å_from_+2_to_+1": ["Al1–O5 2.077 → 2.615", "O4–Al1 2.067 → 2.602", "Al1–O6 2.116 → 2.633", "O4–Al8 2.170 → 1.921", "O5–Al7 2.172 → 1.928", "O6–Al9 2.139 → 1.915"], "columns": "atom | place at x = 0, in Å from the defect's middle | move to x = 1, in Å | moments at x = 0 and 1, in μB | Bader charges likewise", "nearest_atoms": ["Cl1 | -0.39 -1.29 0.99 | 0.01 -0.01 0.00 | 0.00 0.00 | -0.88 -0.89", "Cl2 | -0.32 1.36 0.99 | -0.02 0.00 0.01 | 0.00 0.00 | -0.88 -0.89", "Al1 | 0.35 -0.05 -1.74 | -0.01 0.00 0.35 | 0.00 0.31 | 2.58 1.92", "O1 | 1.28 1.38 -1.15 | 0.03 0.04 0.02 | 0.00 0.04 | -1.72 -1.75", "O2 | 1.14 -1.58 -1.18 | 0.03 -0.05 0.01 | 0.00 0.04 | -1.72 -1.74", "O3 | -1.38 0.08 -1.20 | -0.06 0.01 0.02 | 0.00 0.04 | -1.72 -1.74", "O4 | -0.47 -1.30 -3.16 | -0.16 -0.21 -0.15 | 0.00 0.09 | -1.74 -1.75", "O5 | 1.88 -0.10 -3.15 | 0.27 -0.03 -0.14 | 0.00 0.09 | -1.73 -1.75", "Al2 | 0.47 -3.00 0.11 | 0.00 -0.02 -0.02 | 0.00 0.00 | 2.58 2.57", "O6 | -0.34 1.34 -3.17 | -0.10 0.23 -0.14 | 0.00 0.09 | -1.74 -1.75", "Al3 | 0.46 3.00 2.08 | 0.01 0.00 0.00 | 0.00 0.00 | 2.57 2.57", "Al4 | -2.24 -1.41 2.05 | -0.01 0.00 0.00 | 0.00 0.00 | 2.57 2.57", "Al5 | -2.27 1.37 0.11 | -0.02 0.01 -0.02 | 0.00 0.00 | 2.58 2.58", "O7 | 1.93 0.01 1.31 | -0.01 0.00 -0.02 | 0.00 0.00 | -1.69 -1.69", "Al6 | 0.36 -0.02 -4.28 | 0.00 0.00 0.26 | 0.00 0.16 | 2.59 2.54", "Al7 | 2.76 -1.45 -4.60 | 0.00 0.04 0.00 | 0.00 0.01 | 2.59 2.59", "Al8 | -2.08 -1.38 -4.61 | 0.04 -0.02 0.00 | 0.00 0.01 | 2.59 2.59", "Al9 | 0.39 2.77 -4.59 | -0.04 -0.02 -0.01 | 0.00 0.01 | 2.59 2.59"]}, "curves_in_HSE06": {"columns": "x | Q in u½Å | the cell's energy in eV above its own minimum, of Cl_O–Cl_O(+2) | of Cl_O–Cl_O(+1). Brackets mark a point that the curve leaves out, as one charge's electrons are changing their state there or before it, and a dash one that wasn't obtained.", "points": ["-0.73 | -2.49 | 2.659 | (3.405)", "-0.57 | -1.95 | 1.449 | (2.210)", "-0.40 | -1.38 | 0.640 | (1.413)", "-0.23 | -0.79 | 0.190 | (0.969)", "0.00 | 0.00 | 0.000 | (0.768)", "0.25 | 0.85 | 0.171 | (0.822)", "0.50 | 1.70 | 0.621 | 0.607", "0.75 | 2.56 | 1.301 | 0.176", "1.00 | 3.41 | 2.197 | 0.000", "1.23 | 4.18 | 3.207 | 0.157", "1.44 | 4.92 | 4.353 | 0.606", "1.67 | 5.69 | 5.779 | 1.405", "1.91 | 6.50 | 7.531 | 2.606"]}, "host_crystal": {"primitive_cell_Å": ["-4.7596 0.0000 0.0000", "2.3798 -4.1219 0.0000", "-2.3798 1.3740 4.3321"], "supercell_matrix": [[-2, -3, -1], [0, 2, -1], [3, 0, -1]], "nearest_image_Å": 12.7, "means_over_directions_in_r²SCAN": {"optical_permittivity": 3.1, "static_permittivity": 10.1, "mean_longitudinal_optical_phonon_meV": 108}, "masses_of_one_band_and_valley_in_HSE06": {"electron": {"density_of_states": 0.38, "harmonic_mean": 0.38}, "hole": {"density_of_states": 2.1, "harmonic_mean": 0.9}}}, "notes_on_the_results": {"notes_with_values_in_HSE06_unless_they_name_another_method": ["Cl_O–Cl_O(+1) is never the lowest charge (a negative U), by at least 0.17 eV: +2 and 0 are equal at 7.06 eV from the valence band's edge."]}, "run_times": ["HSE06 relaxation and search for lower electronic states in our DFT code, 3 runs (190 atoms): 18 to 30 s each on one H100.", "HSE06 in our DFT code: both charges' relaxations, the points of both curves, and the searches for lower electronic states (190 atoms): 173 s on one H100.", "HSE06 relaxation of the perfect supercell, and band edges in the primitive cell, in our DFT code (190 atoms): 22 s on one H200.", "HSE06 electron–phonon couplings with the band edges in our DFT code (190 atoms): 74 s on one H100.", "DD-r²SCAN in our DFT code: both charges' relaxations, the points of both curves, and the searches for lower electronic states (190 atoms): 180 s on one H100.", "DD-r²SCAN relaxation of the perfect supercell, and band edges in the primitive cell, in our DFT code (190 atoms): 14 s on one H200.", "HISS in our DFT code: both charges' relaxations, the points of both curves, and the searches for lower electronic states (190 atoms): 193 s on one H100.", "HISS relaxation of the perfect supercell, and band edges in the primitive cell, in our DFT code (190 atoms): 28 s on one H200.", "r²SCAN in our DFT code: both charges' relaxations, the points of both curves, and the searches for lower electronic states (190 atoms): 534 s on 32 vCPUs (Intel Xeon 6975P-C).", "r²SCAN relaxation of the perfect supercell, and band edges in the primitive cell, in our DFT code (190 atoms): 12 s on 32 vCPUs (AMD EPYC)."]}